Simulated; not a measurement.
{"formula": "InCrSeF2", "space_group": "P4/mmm", "property": "band gap", "method": {"name": "HSE06, without phonons or spin–orbit coupling", "program": "dft", "known_error": "In our tests HSE06 left no gap in two magnets that are measured to have one of about 1 eV or more."}, "notes": ["The calculation keeps the crystal's symmetry, so it could miss a gap that needs orbitals or charges to order, or atoms to pair.", "The remaining notes are on the crystal's structure and ground state.", "Without a U, r²SCAN can turn an insulating oxide or halide with moments into a metal.", "r²SCAN can give a metal moments that are too large, or that the real one lacks, and can choose the wrong order."], "values": {"band_gap_eV": 0.0}, "structure": {"cell": {"a": 4.016, "c": 5.492}, "sites": [["In", "1a", 0, 0, 0], ["Cr", "1d", 0.5, 0.5, 0.5], ["Se", "1c", 0.5, 0.5, 0], ["F", "2e", 0, 0.5, 0.5]], "relaxed_in": "r²SCAN", "starting_structure": "a calculated one from the Alexandria database"}, "ground_state": {"method": "r²SCAN", "program": "dft", "energy_above_hull_meV_per_atom": 157, "band_gap_eV": 0.0, "magnetic_order": "ferromagnetic"}, "notes_on_the_results": {"notes": ["Neither spin has a gap at the Fermi level in HSE06."]}, "run_times": {"this_property": ["HSE06 single point with band energies, 2 runs (5 atoms, 245 k-points, bands at 9 k-points, spin-polarised): 22 to 33 s each on 16 vCPUs (AMD EPYC).", "PBEsol+U single point, 2 runs (5 atoms, 32 k-points, spin-polarised): 4 to 5 s each on 4 vCPUs.", "PBEsol+U search for the lowest filling of the orbitals (5 atoms, 32 k-points, spin-polarised, light settings): 9 s on 4 vCPUs (Intel Xeon).", "Together these used 16 vCPU-minutes."]}}